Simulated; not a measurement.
{"formula": "CsKAuF6", "space_group": "Cm", "property": "Bader charges", "method": {"name": "r²SCAN, with Bader's analysis of the density", "program": "our DFT code", "known_error": "In our tests on over 100 crystals, our DFT code's and VASP's mean charges of an element differed by 0.01 e in the median, and by about 0.3 e at most, in perchlorates, where our DFT code's match a calculation with all the electrons."}, "notes": ["Sites are numbered by element in the order of the structure's list, and are given only where an element's atoms differ by 0.05 e or more.", "A Bader charge is not an oxidation state: in a salt it's usually smaller, and in an alloy it also counts how the atoms share the space.", "Our own script averages the atoms' charges, and gives any maximum of the density on a bond between two like atoms of a non-metal or metalloid to those atoms.", "The values leave out spin–orbit coupling.", "The remaining notes are on the crystal's structure and ground state.", "r²SCAN can choose the wrong magnetic order, or give one to a crystal that really has none."], "caution": "The crystal's structure or ground state is in some doubt; see the notes after the results.", "structure": {"cell": {"a": 10.894, "b": 5.964, "c": 4.864, "beta": 89.97}, "sites": [["Cs", "2a", 0, 0, 0], ["K", "2a", 0.3467, 0, 0.5536], ["Au", "2a", 0.671, 0, 0.2934], ["F", "2a", 0.4931, 0, 0.0862], ["F", "2a", 0.8414, 0, 0.5172], ["F", "4b", 0.0998, 0.2662, 0.5204], ["F", "4b", 0.2446, 0.2629, 0.0736]], "relaxed_in": "r²SCAN", "starting_structure": "a calculated one from the Alexandria database"}, "values": {"mean_charges_e": {"Cs": 0.94, "K": 0.93, "Au": 1.86, "F": -0.62}, "charges_of_unlike_sites_e": {"F1": -0.68, "F2": -0.67, "F3": -0.6, "F4": -0.6}, "mean_basin_volumes_Å3": {"Cs": 31.0, "K": 21.1, "Au": 13.2, "F": 15.4}}, "ground_state": {"method": "r²SCAN", "program": "our DFT code", "energy_above_hull_meV_per_atom": 21, "magnetic_order": "antiferromagnetic"}, "notes_on_the_results": {"notes": ["The remaining notes are on the crystal's structure and ground state.", "Without a U, the gap in r²SCAN of a compound with moments on an open d shell can be several times too narrow."]}, "run_times": {"this_property": ["Our DFT code, r²SCAN single point with Bader charges (18 atoms, 144 k-points, spin-polarised): 15 s on 16 vCPUs (AMD EPYC)."]}}